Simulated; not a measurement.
{"material": "amorphous SiO₂/largely crystalline HfO₂ with an oxide layer of 75% Sn and 25% Nd", "family": "dipole layers between amorphous silica and largely crystalline hafnia", "design": {"dopant": "Sn", "codopant": "Nd", "share": 25}, "added_cations_1e14_per_cm2": {"Nd": 1.81, "Sn": 5.44}, "method": "Learned potentials made this structure. NEP89 quenched the two films, and PET-MAD relaxed them, and then, with every mass set to 25 u, melted the middle of the stack at 5000 K, held it at 3200 K for 4.5 ps, cooled it to 1400 K in 9 ps and then to 100 K, and relaxed it. r²SCAN in our DFT code at 500 eV (PAW, Γ point, dipole correction) then relaxed it for up to 12 steps, towards 0.12 eV/Å. Atoms tagged 0 stayed where the potentials put them, and those tagged 2 moved as one body. The undoped stacks' and crystalline oxides' values were calculated beforehand in our DFT code, with the same PAW files. A threshold shift is the vacuum step of a blank, which is the same stack with a layer of HfO₂, less this stack's. The learned potential is poor for open 4f shells, so it melted La in place of Nd, and only the DFT relaxation tells the two apart. There Nd is trivalent, with its 4f electrons held in the core, so their levels are left out of the gap.", "check_against_measurements": "This method missed its check: for six elements, differences between mean shifts were 0.32 V off, where 0.25 was allowed and predicting no change gives 0.44. That supports a large change's direction, and not its size. The other quantities are unchecked. No measured shift was compared for Nd. No measured shift was compared for Sn.", "limits": "There is no silicon channel, gate metal or fixed charge, and the layer was put at the interface by hand. The potentials have no explicit long-range electrostatics. PET-MAD's energies favour large dipoles more than r²SCAN's do, so it probably exaggerates differences between layers. The slab's free faces can set its gap. The melt's height is fixed by an assumed volume for each oxide, which the added thickness mostly repeats.", "note": "This is one small glass. Its step scatters from glass to glass by 0.6 to 1.2 V, depending on the layer, so only the mean of many is a prediction. A state's shares are as our DFT code divides it among the atoms, and another division would give other shares.", "caution": "Some of these results are doubtful; see the notes after them.", "zero_of_the_shifts": "The blank only adds HfO₂ to HfO₂, which should shift nothing, yet its vacuum step lies 0.26 ± 0.05 V from that of the stack with no layer, for an unknown cause. So the zero of these shifts is unsure by about that much, and those from the blank were mostly more negative than the measured ones. This layer's mean shift is negative from the blank and positive from the stack with no layer, so the calculation doesn't show which way it moves a threshold.", "threshold_shift_of_all_cells_V": {"mean": -0.174, "standard_error": 0.07, "cells": 122, "mean_from_the_stack_with_no_layer": 0.072}, "r2SCAN": {"vacuum_step_hafnia_less_silica_eV": -0.857, "slab_gap_eV": 2.691, "highest_filled_state_shares": {"Si": 0.0, "O": 0.96, "Hf": 0.04, "Nd": 0.0, "Sn": 0.0}, "lowest_empty_state_shares": {"Si": 0.02, "O": 0.61, "Hf": 0.04, "Nd": 0.01, "Sn": 0.32}, "threshold_shift_V": -0.671, "largest_force_left_eV_per_angstrom": 0.071, "dopants": {"Nd": {"effective_coordination_number": 5.44, "oxygen_bond_angstrom": 2.418, "share_of_its_oxygens_on_Si": 0.18, "share_of_its_oxygens_on_Hf": 0.64}, "Sn": {"effective_coordination_number": 4.59, "oxygen_bond_angstrom": 2.012, "share_of_its_oxygens_on_Si": 0.26, "share_of_its_oxygens_on_Hf": 0.57}}, "Si_O_Si_bridges": 44, "oxygens_on_one_Si": 8, "O_O_bonds": 0}, "structure_from_the_learned_potentials": {"cell_angstrom": [10.5, 10.5, 30.0], "elements": "Si O O O O O O O O O Si O Si O O Si Si Si O O O O Si O O O O O Si O O Si O O O Si Si O O O O O O O O Si O Si O O Si Si Si O Si Si Si Si O O Si O O Si O O O Si O O Si O O O Hf Hf Hf O O Hf Hf O O O O Hf O O O Hf O O Hf O O O Hf O O Hf Hf Hf O Hf O O O O Hf O Hf O O O Hf Hf O O O O Hf O Hf O Hf O O O O Hf O O O O O O O Hf O O O O Hf Hf Nd O O O O Sn O Sn O O Sn O Sn O O O O O Nd O O Sn Sn", "tags": "10111111100010110000100100100100111111000100100010111111100011001100011121121111111122221112121212122121122122222111212221212212122211211121122211111111111111111111111", "positions_angstrom": [[6.68, 4.202, 11.971], [1.604, 3.578, 8.908], [9.009, 1.706, 9.738], [1.886, 0.408, 12.67], [7.656, 5.452, 12.298], [8.226, 9.742, 10.171], [7.181, 0.042, 12.519], [5.754, 4.676, 10.685], [5.728, 9.279, 10.656], [5.848, 6.997, 9.271], [1.526, 3.075, 7.375], [8.261, 9.441, 5.644], [9.148, 2.397, 11.167], [1.726, 1.472, 7.31], [9.88, 6.719, 12.212], [0.434, 7.67, 12.972], [8.939, 3.014, 6.29], [4.393, 4.19, 7.317], [9.164, 0.213, 7.767], [5.529, 4.785, 6.259], [4.127, 0.738, 11.116], [5.599, 0.946, 6.473], [9.341, 0.075, 6.15], [9.827, 7.105, 16.961], [7.541, 5.536, 7.828], [2.897, 3.779, 6.712], [3.794, 1.727, 13.625], [0.413, 10.182, 5.888], [8.28, 0.438, 9.088], [1.915, 7.442, 12.368], [4.138, 5.215, 8.55], [7.196, 8.347, 6.276], [2.084, 2.824, 11.477], [7.546, 8.014, 12.031], [0.645, 10.107, 10.472], [0.445, 0.047, 12.019], [1.589, 9.069, 9.665], [4.954, 7.068, 14.167], [1.435, 9.415, 8.128], [3.192, 10.084, 6.239], [8.231, 4.339, 5.587], [9.907, 1.292, 12.13], [5.116, 2.912, 8.013], [6.744, 0.899, 8.802], [8.413, 6.657, 9.996], [7.1, 5.345, 6.269], [7.702, 2.66, 7.314], [7.386, 6.855, 8.772], [3.077, 9.132, 10.287], [7.171, 6.848, 5.589], [1.222, 3.776, 10.482], [4.9, 5.803, 9.858], [3.527, 0.464, 12.616], [7.71, 2.956, 11.667], [4.425, 9.993, 10.084], [8.383, 6.704, 11.618], [7.16, 9.429, 11.372], [1.708, 10.411, 6.871], [7.702, 8.119, 7.806], [9.097, 1.572, 5.498], [4.596, 8.682, 14.473], [8.431, 8.513, 14.725], [4.488, 10.1, 8.468], [6.295, 1.896, 7.611], [1.302, 7.492, 9.844], [4.157, 9.59, 13.197], [5.653, 8.899, 6.294], [4.717, 10.113, 6.859], [10.487, 3.394, 6.801], [10.155, 3.626, 10.883], [2.202, 6.696, 10.953], [3.796, 6.515, 10.787], [4.667, 6.089, 24.501], [3.567, 9.735, 20.461], [9.173, 10.469, 18.725], [6.106, 9.592, 22.975], [3.268, 7.901, 17.391], [9.206, 8.669, 19.632], [7.208, 0.571, 18.947], [2.079, 0.732, 20.371], [7.515, 7.808, 20.337], [4.618, 9.317, 17.859], [6.286, 6.034, 20.797], [5.688, 2.341, 17.224], [2.225, 6.091, 24.45], [0.855, 2.591, 22.969], [9.918, 9.591, 24.501], [4.991, 0.842, 22.683], [6.771, 7.356, 18.552], [10.391, 6.777, 18.993], [1.092, 9.542, 20.907], [10.24, 7.841, 22.687], [10.169, 8.868, 15.746], [4.992, 7.84, 22.688], [2.421, 4.965, 13.949], [10.241, 4.342, 22.685], [2.39, 7.973, 20.465], [2.225, 2.591, 24.443], [1.545, 8.047, 18.534], [8.771, 4.34, 24.078], [6.108, 2.591, 22.98], [3.713, 2.844, 17.613], [9.918, 6.09, 24.501], [7.808, 4.489, 20.529], [9.591, 0.278, 14.835], [4.991, 4.34, 22.687], [2.267, 0.839, 22.488], [3.703, 1.394, 19.088], [0.856, 6.092, 22.975], [2.225, 9.595, 24.448], [3.519, 4.338, 24.076], [7.476, 2.594, 24.457], [7.519, 4.336, 22.494], [8.845, 9.593, 17.109], [5.13, 10.334, 19.36], [5.324, 5.845, 18.873], [7.519, 0.846, 22.494], [7.208, 4.919, 15.645], [7.518, 7.841, 22.493], [4.666, 9.59, 24.499], [3.519, 0.839, 24.073], [0.197, 4.89, 18.299], [6.105, 6.09, 22.977], [5.963, 9.295, 15.109], [3.52, 7.839, 24.076], [7.476, 9.594, 24.448], [1.2, 2.585, 20.684], [2.269, 4.342, 22.489], [8.895, 2.967, 19.704], [8.77, 7.84, 24.077], [9.919, 2.589, 24.498], [10.24, 0.84, 22.683], [1.566, 5.25, 10.947], [3.373, 8.559, 15.515], [4.666, 2.588, 24.502], [8.878, 6.157, 20.23], [1.119, 10.176, 16.303], [0.269, 2.936, 18.906], [7.476, 6.092, 24.45], [0.531, 0.772, 19.035], [4.013, 4.329, 18.714], [2.268, 7.84, 22.493], [0.856, 9.591, 22.973], [8.772, 0.84, 24.078], [0.421, 5.248, 15.823], [6.983, 4.559, 18.604], [6.381, 2.904, 20.599], [2.349, 6.169, 16.464], [3.865, 7.134, 19.358], [3.84, 5.739, 15.17], [0.476, 7.333, 14.55], [7.621, 10.362, 14.434], [4.263, 3.808, 15.689], [0.791, 2.859, 14.643], [2.363, 3.072, 13.41], [10.449, 9.215, 12.806], [7.036, 2.528, 18.677], [6.254, 9.337, 20.754], [7.236, 1.697, 15.0], [1.045, 6.473, 20.669], [1.67, 2.68, 17.275], [9.485, 1.995, 17.429], [7.159, 7.157, 16.154], [4.851, 6.493, 16.912], [5.743, 3.862, 13.236], [6.209, 3.309, 15.139], [0.3, 1.437, 15.976]]}, "structure_after_r2SCAN": {"cell_angstrom": [10.5, 10.5, 30.0], "elements": "Si O O O O O O O O O Si O Si O O Si Si Si O O O O Si O O O O O Si O O Si O O O Si Si O O O O O O O O Si O Si O O Si Si Si O Si Si Si Si O O Si O O Si O O O Si O O Si O O O Hf Hf Hf O O Hf Hf O O O O Hf O O O Hf O O Hf O O O Hf O O Hf Hf Hf O Hf O O O O Hf O Hf O O O Hf Hf O O O O Hf O Hf O Hf O O O O Hf O O O O O O O Hf O O O O Hf Hf Nd O O O O Sn O Sn O O Sn O Sn O O O O O Nd O O Sn Sn", "tags": "10111111100010110000100100100100111111000100100010111111100011001100011121121111111122221112121212122121122122222111212221212212122211211121122211111111111111111111111", "positions_angstrom": [[6.699, 4.259, 11.962], [1.604, 3.578, 8.908], [8.999, 1.718, 9.724], [1.903, 0.499, 12.61], [7.711, 5.484, 12.275], [8.211, 9.744, 10.166], [7.195, 0.123, 12.484], [5.756, 4.708, 10.685], [5.694, 9.339, 10.683], [5.848, 6.997, 9.271], [1.526, 3.075, 7.375], [8.261, 9.441, 5.644], [9.137, 2.447, 11.133], [1.726, 1.472, 7.31], [9.88, 6.855, 12.184], [0.441, 7.764, 12.973], [8.939, 3.014, 6.29], [4.393, 4.19, 7.317], [9.164, 0.213, 7.767], [5.529, 4.785, 6.259], [4.128, 0.878, 11.044], [5.599, 0.946, 6.473], [9.341, 0.075, 6.15], [9.711, 7.368, 16.887], [7.541, 5.536, 7.828], [2.897, 3.779, 6.712], [3.737, 1.946, 13.57], [0.413, 10.182, 5.888], [8.28, 0.438, 9.088], [1.913, 7.522, 12.353], [4.138, 5.215, 8.55], [7.196, 8.347, 6.276], [2.059, 2.933, 11.498], [7.506, 8.051, 12.023], [0.596, 10.113, 10.48], [0.455, 0.128, 12.013], [1.581, 9.113, 9.675], [4.924, 7.29, 14.081], [1.435, 9.415, 8.128], [3.192, 10.084, 6.239], [8.231, 4.339, 5.587], [9.92, 1.371, 12.1], [5.116, 2.912, 8.013], [6.744, 0.899, 8.802], [8.422, 6.69, 9.987], [7.1, 5.345, 6.269], [7.702, 2.66, 7.314], [7.386, 6.855, 8.772], [3.054, 9.228, 10.317], [7.171, 6.848, 5.589], [1.195, 3.837, 10.463], [4.892, 5.818, 9.855], [3.525, 0.669, 12.56], [7.703, 2.999, 11.642], [4.412, 10.068, 10.088], [8.381, 6.77, 11.607], [7.139, 9.477, 11.373], [1.708, 10.411, 6.871], [7.702, 8.119, 7.806], [9.097, 1.572, 5.498], [4.601, 8.896, 14.419], [8.403, 8.731, 14.691], [4.488, 10.1, 8.468], [6.295, 1.896, 7.611], [1.32, 7.533, 9.829], [4.227, 9.843, 13.162], [5.653, 8.899, 6.294], [4.717, 10.113, 6.859], [10.487, 3.394, 6.801], [10.124, 3.685, 10.819], [2.195, 6.744, 10.951], [3.783, 6.534, 10.778], [4.612, 6.508, 24.43], [3.509, 10.12, 20.388], [9.129, 10.839, 18.617], [6.05, 10.011, 22.903], [3.201, 8.244, 17.322], [9.148, 9.055, 19.557], [7.16, 0.937, 18.838], [2.031, 1.132, 20.307], [7.464, 8.21, 20.269], [4.501, 9.702, 17.771], [6.243, 6.433, 20.728], [5.648, 2.704, 17.189], [2.17, 6.51, 24.378], [0.8, 3.01, 22.898], [9.862, 10.01, 24.43], [4.936, 1.261, 22.612], [6.732, 7.735, 18.479], [10.328, 7.141, 18.915], [1.033, 9.951, 20.83], [10.184, 8.26, 22.615], [10.142, 9.102, 15.638], [4.937, 8.259, 22.616], [2.387, 5.209, 13.964], [10.186, 4.761, 22.614], [2.312, 8.376, 20.394], [2.17, 3.01, 24.371], [1.468, 8.405, 18.445], [8.716, 4.758, 24.007], [6.053, 3.01, 22.908], [3.654, 3.23, 17.563], [9.862, 6.509, 24.429], [7.766, 4.89, 20.468], [9.537, 0.534, 14.752], [4.936, 4.758, 22.615], [2.212, 1.257, 22.416], [3.667, 1.788, 19.032], [0.801, 6.511, 22.904], [2.17, 10.013, 24.376], [3.464, 4.757, 24.004], [7.421, 3.012, 24.386], [7.464, 4.755, 22.423], [8.875, 9.907, 17.027], [5.056, 10.699, 19.271], [5.261, 6.239, 18.826], [7.464, 1.265, 22.423], [7.227, 5.169, 15.621], [7.463, 8.259, 22.422], [4.611, 10.009, 24.427], [3.464, 1.258, 24.001], [0.16, 5.246, 18.239], [6.05, 6.508, 22.905], [5.958, 9.459, 15.121], [3.465, 8.258, 24.005], [7.42, 10.013, 24.376], [1.121, 2.974, 20.594], [2.214, 4.761, 22.417], [8.823, 3.345, 19.591], [8.715, 8.259, 24.006], [9.864, 3.008, 24.427], [10.184, 1.259, 22.612], [1.523, 5.313, 10.939], [3.331, 8.78, 15.408], [4.611, 3.007, 24.43], [8.825, 6.54, 20.156], [1.101, 10.44, 16.175], [0.206, 3.284, 18.814], [7.421, 6.511, 24.378], [0.496, 1.139, 18.944], [3.963, 4.71, 18.653], [2.213, 8.259, 22.421], [0.801, 10.01, 22.902], [8.716, 1.259, 24.006], [0.441, 5.456, 15.863], [6.896, 4.93, 18.569], [6.32, 3.285, 20.586], [2.341, 6.442, 16.47], [3.793, 7.516, 19.29], [3.81, 6.039, 15.154], [0.44, 7.442, 14.55], [7.572, 10.575, 14.416], [4.245, 4.114, 15.646], [0.737, 3.14, 14.589], [2.352, 3.331, 13.402], [10.492, 9.331, 12.892], [6.933, 2.897, 18.692], [6.196, 9.732, 20.663], [7.109, 1.876, 14.986], [0.972, 6.88, 20.605], [1.623, 3.09, 17.186], [9.466, 2.32, 17.31], [7.18, 7.391, 16.157], [4.85, 6.846, 16.85], [5.769, 3.979, 13.24], [6.208, 3.565, 15.17], [0.247, 1.69, 15.889]]}, "notes_on_the_results": {"known_limit": "Where our DFT code holds a lanthanide's 4f shell in the core, it uses pslibrary's PAW files with an added f projector. That projector was set by agreement with VASP, so a repeat in VASP isn't wholly independent. "}, "run_times": ["melt and quench of 2 cells with the learned potential PET-MAD, 64 runs (167 atoms): 2,183 to 5,127 s each on 4 vCPUs (AMD EPYC, Intel Xeon).", "r²SCAN relaxation in our DFT code, 128 runs (167 atoms): 126 to 1,354 s each on 16 vCPUs (AMD EPYC, Intel Xeon).", "HSE06 single point in our DFT code, 3 runs (167 atoms): 932 to 1,155 s each on 16 vCPUs (Intel Xeon)."]}